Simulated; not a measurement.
{"formula": "NpOBr", "space_group": "P4/nmm", "property": "refractive index and optical absorption", "method": {"name": "r²SCAN+rVV10 by independent particles, moved to HSE06's gap, without excitons, local fields, phonons or spin–orbit coupling", "program": "dft", "known_error": "We have no test on magnets, and in our tests on 54 other crystals with direct gaps over 1.2 eV, it missed the refractive index measured below the gap by 3% on average."}, "notes": ["Spin–orbit coupling, which is left out, splits a partly filled f shell, and may change the gap and this spectrum markedly.", "The onsets share the error of HSE06's gap. We have no test on such magnets, and in our tests on four magnetic dioxides of actinides HSE06 missed the measured gap by 0.3 eV on average.", "The remaining notes are on the crystal's structure and ground state.", "A partly filled 5f shell has several states in r²SCAN, and a calculation can end in one that is up to 0.1 eV per atom above the lowest, with another gap and another ranking of the magnetic orders.", "The ground state's moments on neptunium are the spins alone, without the orbital moments that spin–orbit coupling brings. The real moments on neptunium, and their order, may be quite different, or they may vanish.", "r²SCAN puts the filled 5f levels of neptunium too high and the empty ones too low, so the real gap may be much wider than r²SCAN's, as it was by 1.5 to 2 eV in our tests of three dioxides.", "With spin–orbit coupling a gap in r²SCAN+rVV10 is usually too narrow, so it needn't be nearer the real one than the gap without.", "r²SCAN+rVV10 can choose the wrong magnetic order, or give one to a crystal that really has none."], "caution": "Some of these results are doubtful; see the notes after them.", "values": {"refractive_index_at_long_wavelengths": 2.22, "electronic_permittivity": 4.95, "refractive_index_at_589_nm": 2.33, "refractive_index_at_589_nm_by_polarisation": {"across c": 2.37, "along c": 2.23}, "birefringence_at_long_wavelengths": 0.11, "birefringence_at_589_nm": 0.171, "abbe_number": 11, "onset_of_direct_absorption_at_1_per_μm_eV": 2.86, "onset_above_band_gap_eV": 0.19, "onset_of_direct_absorption_at_10_per_μm_eV": 2.87, "direct_absorption_at_589_nm_per_μm": 0, "efficiency_of_an_ideal_solar_cell_0.5_μm_thick_by_direct_absorption_percent": 5.8}, "structure": {"origin_choice": 2, "cell": {"a": 4.091, "c": 7.086}, "sites": [["Np", "2c", 0.25, 0.25, 0.1604], ["O", "2a", 0.75, 0.25, 0], ["Br", "2c", 0.25, 0.25, 0.6387]], "relaxed_in": "r²SCAN+rVV10", "starting_structure": "a calculated one from the Alexandria database"}, "ground_state": {"method": "r²SCAN+rVV10", "program": "dft", "energy_above_hull_meV_per_atom": 0, "magnetic_order": "antiferromagnetic", "kind_of_order_is_decided_in_this_method": false}, "notes_on_the_results": {"notes": ["Every transition is moved up by 1.43 eV, which makes the least direct gap 2.86 eV, as in HSE06. The band gap in HSE06 is 2.66 eV, and without phonons nothing is absorbed between the two.", "The transition across r²SCAN+rVV10's least direct gap is weak: its Kane energy 2|p|²/m is 0.09 eV, as a mean over polarisations (0.14 across c and 0.00 along c). No transition at that point up to 3.0 eV higher has a mean Kane energy of 1 eV. But absorption is strong just above that gap, so the transition across the least direct gap doesn't describe the edge.", "Some polarisation reaches 1 per μm at 2.86 eV, and at 2.99 eV all of them do, a spread of 0.13 eV. By axis, it is first reached at 2.86 eV across c and 2.97 eV along c.", "Up to 10 eV, the mean ε₂, smoothed by 0.1 eV, has peaks of 1.5 at 3.2 eV and 1.8 at 5.1 eV.", "Sunlight (AM1.5G) offers 4.4 mA/cm² above the band gap of 2.66 eV, of which a film 500 nm thick on a mirror, with no reflection at its front, absorbs 2.7 by direct transitions. With only the radiative loss of a perfect absorber with that gap, a film's efficiency would be 5.8%. That is as uncertain as the absorption near the edge.", "The shift exceeds the gap that it corrects, so the strength of the absorption near the edge is uncertain. Where that absorption is strong, the index is uncertain too, even at long wavelengths. In a magnet one shift for all transitions is crude, and those within an ion's own shell, which colour many such crystals, are missing. With Np, spin–orbit coupling could lower the edge by anything from almost nothing to about 1.2 eV, and no value from this spectrum is corrected for that. If p, d or f levels of Np form a band edge, spin–orbit coupling mixes them, which can brighten a weak or forbidden transition, though not one that parity forbids, and can shrink the spread between polarisations. r²SCAN+rVV10 misplaces the f levels of Np, so the transitions from or to them are unreliable.", "The order of its spins splits polarisations that the given structure makes alike, so the spread of the onsets is unsure, and the birefringence may owe something to that order.", "The remaining notes are on the crystal's structure and ground state.", "The crystal's relaxation moved far from the starting structure.", "The crystal's strongest bonds, judged by their lengths, formed layers before its relaxation, and now form a three-dimensional network.", "The magnetic order is undecided, since the states that were compared may fill their orbitals differently.", "Relaxing the crystal in its magnetic order failed or led to another order, so its structure is not its own minimum.", "An earlier run with moments ended about 12 meV per atom below the ground state that is given, in a state of the electrons that the final runs didn't find again. So the crystal's energy is probably too high by about that, and the differences between its magnetic orders are in doubt."]}, "run_times": {"this_property": ["HSE06 single point with band energies, with its SCF unconverged, 2 runs (12 atoms, 45 k-points, bands at 11 k-points, spin-polarised): 82 s to 2.6 min each on 16 vCPUs (Intel Xeon).", "PBEsol+U single point, 2 runs (12 atoms, 12 k-points, spin-polarised): 16 to 29 s each on 4 vCPUs (Intel Xeon).", "PBEsol+U search for the lowest filling of the orbitals (12 atoms, 12 k-points, spin-polarised, light settings): 2.5 min on 4 vCPUs (Intel Xeon).", "HSE06 single point with band energies (12 atoms, 45 k-points, bands at 11 k-points, spin-polarised): 17 min on 16 vCPUs (Intel Xeon).", "r²SCAN+rVV10 single point with independent-particle optics, 2 runs (12 atoms, 168 k-points, spin-polarised): 47 s (1 k-point for the optics, 66 empty bands) and 6.9 min (95 empty bands, k·p interpolation between the k-points) on 16 vCPUs (Intel Xeon).", "Together these used 7.8 vCPU-hours."]}}